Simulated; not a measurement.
{"material": "amorphous Ti₀.₇Nd₀.₃O₁.₈₅ on GaN", "family": "amorphous insulators on GaN and silicon carbide", "design": {"channel": "GaN", "host": "Ti", "guest": "Nd", "share": 0.3, "nitrogen": 0}, "what": "one cell of amorphous Ti₀.₇Nd₀.₃O₁.₈₅", "formula": "Nd10Ti24O63", "method": "Quenched from the melt with the learned potential PET-MAD, which also gave the vibrations, and relaxed with its cell in r²SCAN (our DFT code). The gap with vibrations is from one snapshot, so its difference from the gap at rest is noisy. A gap is at Γ. It passes over one filled level for every 20 anions, and up to as many empty ones that are spread over fewer than ten atoms. Our DFT code is version 0.2.0, and VASP is version 6.6.1, in our patched build r10. PET-MAD gives forces in two ways, as the gradient of its energy and by a quicker direct prediction, which needn't agree with it. This cell was quenched with the gradient, and the glasses in the method's own check against measurements with the direct forces. The optical permittivity is from r²SCAN in VASP.", "check_against_measurements": {"summary": "Barriers for holes were compared with 18 photoemission values from three groups, mostly of simple oxides on GaN. A change of insulator within one group's values was 0.63 eV off, against 1.03 eV for predicting no change, but among the metal oxides alone it was hardly better than predicting no change. Barriers for electrons failed the same check (1.6 eV off, no better than no change), and oxynitrides, the interface's own dipole and the other properties are unchecked.", "properties": {"barrier for holes": {"bar": "missed, with an error in a change of 0.63 eV, where 0.5 was allowed and predicting no change gives 1.03", "least_change_taken_as_resolved": "0.65 eV"}}, "failed": {"barrier for electrons": "an error in a change of 1.63 eV, against a bar of 0.50 and 1.60 for predicting no change"}}, "known_limit": "Against 12 measured cases on GaN and SiC, ten of this method's conduction edges were within about 0.8 eV, as often high as low. MgO's was about 3 eV too low, and that of an oxide of Al and Ti 1.5 eV too high. So a change in the barrier for electrons between insulators was no better than predicting none. Where our DFT code holds a lanthanide's 4f shell in the core, it uses pslibrary's PAW files with an added f projector. That projector was set by agreement with VASP, so a repeat in VASP isn't wholly independent.", "caveats": ["The learned potential treated Nd as La. DFT has Nd with its 4f shell in the core, so the edges leave out any 4f levels.", "By our own rule, a cell is partly crystallised if its cations' strongest Bragg peak is over half a perfect crystal's. Glassy ones have 0.15 to 0.4 of it, and some lie between.", "The hybrid's gaps of these glasses can miss those of real films by about 2 eV either way. Silica's is 9.9 eV against a measured 8.9 (Afanas'ev and Stesmans, 2000), and MgO's barriers on GaN are 2.3 eV for holes and 0.1 for electrons, against a measured 1.2 and 2.8 (Supardan and colleagues, 2019)."], "quench_ps": 14.7, "partly_crystallised": false, "density_g_cm3": 4.528, "optical_permittivity_zz": 4.376, "gap_ev": {"r2scan": 3.721, "hse06": 4.948, "dielectric_dependent_pbe0": 5.505, "dielectric_dependent_pbe0_with_vibrations": 5.335}, "cations": {"Nd": {"anions_around": 7.7, "median_bond_angstrom": 2.472}, "Ti": {"anions_around": 5.292, "median_bond_angstrom": 1.903}}, "largest_force_left_ev_angstrom": 0.045, "structure_from_learned_potential": {"lattice_angstrom": [[10.999, 0.0, 0.0], [0.0, 10.999, 0.0], [0.0, 0.0, 10.999]], "sites_fractional": [["Nd", 0.853, 0.7949, 0.3305], ["O", 0.1926, 0.5049, 0.3735], ["O", 0.5043, 0.5002, 0.369], ["O", 0.5955, 0.6565, 0.5481], ["Ti", 0.0912, 0.9685, 0.1993], ["Ti", 0.6627, 0.266, 0.6128], ["Ti", 0.319, 0.158, 0.3935], ["Ti", 0.5876, 0.5628, 0.2253], ["O", 0.4578, 0.4712, 0.1199], ["O", 0.1419, 0.9008, 0.7309], ["O", 0.7465, 0.8491, 0.1531], ["Ti", 0.6529, 0.9895, 0.16], ["O", 0.726, 0.1263, 0.2658], ["O", 0.3184, 0.238, 0.7499], ["O", 0.6334, 0.3668, 0.2248], ["Ti", 0.62, 0.435, 0.7984], ["Ti", 0.862, 0.893, 0.0218], ["O", 0.7102, 0.3488, 0.4498], ["Nd", 0.3022, 0.4479, 0.7446], ["O", 0.1656, 0.8688, 0.3047], ["O", 0.789, 0.0437, 0.042], ["O", 0.4358, 0.7125, 0.9524], ["O", 0.9377, 0.7675, 0.7342], ["O", 0.955, 0.2467, 0.3204], ["Ti", 0.7729, 0.6173, 0.9457], ["Nd", 0.3794, 0.8675, 0.2189], ["O", 0.9387, 0.0064, 0.2963], ["O", 0.1279, 0.3431, 0.6377], ["Ti", 0.8948, 0.1536, 0.2066], ["Nd", 0.1526, 0.2838, 0.1416], ["Nd", 0.8877, 0.106, 0.4959], ["O", 0.7731, 0.7839, 0.9267], ["O", 0.713, 0.6077, 0.3299], ["O", 0.8263, 0.5824, 0.5452], ["Nd", 0.2067, 0.8956, 0.5158], ["Nd", 0.4514, 0.1429, 0.8927], ["O", 0.7382, 0.9103, 0.4805], ["Ti", 0.4524, 0.3031, 0.1538], ["O", 0.6912, 0.598, 0.8021], ["O", 0.2061, 0.1133, 0.2793], ["Ti", 0.3691, 0.5971, 0.0531], ["O", 0.023, 0.1188, 0.1022], ["O", 0.0087, 0.1171, 0.6906], ["O", 0.0036, 0.6459, 0.3395], ["O", 0.2547, 0.5132, 0.9634], ["Ti", 0.7091, 0.3601, 0.0619], ["Ti", 0.3563, 0.4389, 0.4125], ["O", 0.1519, 0.1263, 0.868], ["O", 0.4792, 0.4612, 0.8618], ["O", 0.34, 0.9573, 0.8624], ["O", 0.9834, 0.8478, 0.1274], ["O", 0.1872, 0.7594, 0.8979], ["Ti", 0.1593, 0.9721, 0.9072], ["O", 0.8457, 0.2814, 0.0919], ["Ti", 0.1709, 0.192, 0.6801], ["Ti", 0.6874, 0.528, 0.4836], ["O", 0.8134, 0.2477, 0.6547], ["O", 0.0848, 0.4982, 0.1343], ["O", 0.9794, 0.9609, 0.9001], ["O", 0.1233, 0.6959, 0.5844], ["O", 0.7521, 0.3927, 0.9017], ["O", 0.5023, 0.689, 0.1811], ["O", 0.6261, 0.1361, 0.4982], ["O", 0.4845, 0.1902, 0.2886], ["O", 0.6989, 0.5425, 0.081], ["Ti", 0.9644, 0.9445, 0.7087], ["O", 0.5821, 0.2533, 0.0348], ["Nd", 0.7181, 0.7848, 0.6812], ["Nd", 0.0317, 0.5169, 0.5287], ["O", 0.3445, 0.2411, 0.0493], ["Ti", 0.5791, 0.9666, 0.4683], ["O", 0.2087, 0.1191, 0.5333], ["Ti", 0.0765, 0.5076, 0.9511], ["O", 0.3654, 0.7614, 0.4233], ["O", 0.3189, 0.338, 0.2673], ["O", 0.9869, 0.9267, 0.54], ["Ti", 0.0943, 0.7222, 0.7444], ["O", 0.5248, 0.8764, 0.5927], ["O", 0.3503, 0.7323, 0.696], ["Ti", 0.6341, 0.2427, 0.3406], ["O", 0.5756, 0.926, 0.3023], ["O", 0.2654, 0.6722, 0.1633], ["O", 0.9324, 0.5931, 0.957], ["O", 0.3724, 0.299, 0.491], ["O", 0.1009, 0.5542, 0.7799], ["O", 0.2059, 0.9564, 0.072], ["Nd", 0.9141, 0.1861, 0.8836], ["O", 0.3912, 0.0137, 0.4212], ["O", 0.8059, 0.981, 0.7161], ["Ti", 0.3396, 0.7942, 0.8481], ["O", 0.3558, 0.5396, 0.5565], ["O", 0.0507, 0.3513, 0.9365], ["Ti", 0.432, 0.6935, 0.5502], ["O", 0.6168, 0.4358, 0.6295], ["O", 0.5926, 0.2528, 0.7646], ["Ti", 0.1343, 0.6014, 0.2514], ["O", 0.5205, 0.9891, 0.073]]}, "structure_after_r2scan": {"lattice_angstrom": [[11.032, -0.493, 0.069], [-0.493, 10.773, 0.127], [0.069, 0.127, 11.131]], "sites_fractional": [["Nd", 0.8698, 0.7871, 0.3353], ["O", 0.1873, 0.4953, 0.3813], ["O", 0.5019, 0.5027, 0.3582], ["O", 0.5884, 0.6616, 0.5411], ["Ti", 0.0862, 0.9726, 0.208], ["Ti", 0.6953, 0.2797, 0.5987], ["Ti", 0.3018, 0.1612, 0.379], ["Ti", 0.5862, 0.5749, 0.2148], ["O", 0.4642, 0.4776, 0.1081], ["O", 0.1486, 0.8962, 0.7317], ["O", 0.7407, 0.8386, 0.1686], ["Ti", 0.6508, 0.9766, 0.1622], ["O", 0.7187, 0.1244, 0.2537], ["O", 0.2979, 0.2428, 0.7368], ["O", 0.6358, 0.3696, 0.2161], ["Ti", 0.6235, 0.4296, 0.7898], ["Ti", 0.8534, 0.881, 0.0356], ["O", 0.6999, 0.3687, 0.4362], ["Nd", 0.2902, 0.4655, 0.7467], ["O", 0.1389, 0.8676, 0.3191], ["O", 0.7829, 0.03, 0.0365], ["O", 0.4334, 0.7163, 0.9481], ["O", 0.9361, 0.7575, 0.7465], ["O", 0.9334, 0.2564, 0.3403], ["Ti", 0.7807, 0.6067, 0.9373], ["Nd", 0.3683, 0.8695, 0.2359], ["O", 0.9346, 0.0128, 0.3068], ["O", 0.1314, 0.3688, 0.6184], ["Ti", 0.8922, 0.1627, 0.2195], ["Nd", 0.1743, 0.2771, 0.1051], ["Nd", 0.9025, 0.0962, 0.5031], ["O", 0.7738, 0.7767, 0.9316], ["O", 0.7131, 0.6211, 0.3192], ["O", 0.8202, 0.618, 0.5299], ["Nd", 0.1964, 0.8916, 0.5172], ["Nd", 0.4437, 0.1775, 0.8738], ["O", 0.7509, 0.9054, 0.478], ["Ti", 0.461, 0.3084, 0.1603], ["O", 0.6783, 0.6021, 0.7988], ["O", 0.1961, 0.1171, 0.258], ["Ti", 0.3688, 0.6059, 0.062], ["O", 0.0133, 0.1224, 0.1099], ["O", 0.0305, 0.1231, 0.705], ["O", 0.9964, 0.6213, 0.3346], ["O", 0.2588, 0.5048, 0.9737], ["Ti", 0.7173, 0.3614, 0.0579], ["Ti", 0.348, 0.4417, 0.414], ["O", 0.1662, 0.1332, 0.9256], ["O", 0.4704, 0.4113, 0.8378], ["O", 0.3438, 0.9708, 0.8666], ["O", 0.9728, 0.8438, 0.1427], ["O", 0.1902, 0.7584, 0.9047], ["Ti", 0.1692, 0.9726, 0.9265], ["O", 0.8461, 0.2775, 0.0893], ["Ti", 0.1709, 0.2134, 0.6386], ["Ti", 0.6773, 0.5453, 0.4717], ["O", 0.8533, 0.2886, 0.6074], ["O", 0.087, 0.4739, 0.1407], ["O", 0.9885, 0.9517, 0.9094], ["O", 0.1084, 0.6821, 0.5883], ["O", 0.7567, 0.4161, 0.8991], ["O", 0.4953, 0.6965, 0.1817], ["O", 0.6562, 0.137, 0.4942], ["O", 0.4844, 0.1968, 0.2998], ["O", 0.7034, 0.5503, 0.0771], ["Ti", 0.9752, 0.9407, 0.7199], ["O", 0.5871, 0.2576, 0.0255], ["Nd", 0.7329, 0.7734, 0.6687], ["Nd", 0.0046, 0.5023, 0.5166], ["O", 0.363, 0.2311, 0.0537], ["Ti", 0.6027, 0.9619, 0.4701], ["O", 0.1685, 0.1181, 0.4999], ["Ti", 0.0766, 0.5084, 0.9617], ["O", 0.3506, 0.7614, 0.4344], ["O", 0.3216, 0.3387, 0.2616], ["O", 0.9881, 0.9159, 0.5534], ["Ti", 0.0916, 0.7163, 0.7459], ["O", 0.5291, 0.8742, 0.5944], ["O", 0.3409, 0.72, 0.7045], ["Ti", 0.6407, 0.2436, 0.3352], ["O", 0.5666, 0.9233, 0.3165], ["O", 0.26, 0.6731, 0.1705], ["O", 0.9408, 0.5948, 0.9689], ["O", 0.3457, 0.2939, 0.4901], ["O", 0.1056, 0.5519, 0.7958], ["O", 0.2029, 0.9441, 0.0861], ["Nd", 0.9347, 0.1625, 0.9107], ["O", 0.3582, 0.0142, 0.4102], ["O", 0.82, 0.9789, 0.7142], ["Ti", 0.3392, 0.8015, 0.8494], ["O", 0.3664, 0.5347, 0.5583], ["O", 0.0488, 0.3486, 0.9365], ["Ti", 0.4282, 0.7052, 0.5572], ["O", 0.6393, 0.4406, 0.6245], ["O", 0.6257, 0.2458, 0.7519], ["Ti", 0.13, 0.5826, 0.2549], ["O", 0.512, 0.9703, 0.0921]]}, "run_times": ["r²SCAN and HSE06 on the channel's crystal in our DFT code (4 atoms): 11 s on 16 vCPUs (Intel Xeon).", "melt and quench of the insulator on the channel with PET-MAD, 10 runs (291 atoms): 588 to 1,974 s each on 16 vCPUs (AMD EPYC, Intel Xeon).", "r²SCAN relaxation of the stack in our DFT code, 10 runs (381 atoms): 608 to 1,703 s each on 16 vCPUs (Intel Xeon).", "melt, quench and vibrations of the glass with PET-MAD, on its energy's gradient, 6 runs (97 atoms): 2,768 to 2,967 s each on 4 vCPUs (AMD EPYC).", "r²SCAN relaxation of the glass in our DFT code, 6 runs (97 atoms): 159 to 588 s each on 16 vCPUs (AMD EPYC).", "levels of the glass in our DFT code, once with HSE06 and twice with dielectric-dependent PBE0, 6 runs (97 atoms): 223 to 446 s each on 16 vCPUs (AMD EPYC)."]}